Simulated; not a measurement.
{"formula": "Ti6PdBi2", "space_group": "P-62m", "property": "Bader charges", "method": {"name": "r²SCAN, with Bader's analysis of the density", "program": "our DFT code", "known_error": "In our tests on over 100 crystals, our DFT code's and VASP's mean charges of an element differed by 0.01 e in the median, and by about 0.3 e at most, in perchlorates, where our DFT code's match a calculation with all the electrons."}, "notes": ["Sites are numbered by element in the order of the structure's list, and are given only where an element's atoms differ by 0.05 e or more.", "A Bader charge is not an oxidation state: in a salt it's usually smaller, and in an alloy it also counts how the atoms share the space.", "Our own script averages the atoms' charges, and gives any maximum of the density on a bond between two like atoms of a non-metal or metalloid to those atoms.", "Electrons between the atoms, as in an electride, count as an atom's unless the density has a maximum there.", "The values leave out spin–orbit coupling."], "caution": "The crystal's structure or ground state is in some doubt; see the notes after the results.", "values": {"mean_charges_e": {"Ti": 1.0, "Pd": -2.53, "Bi": -1.73}, "charges_of_unlike_sites_e": {"Ti1": 0.94, "Ti2": 1.05}, "mean_basin_volumes_Å3": {"Ti": 13.6, "Pd": 26.4, "Bi": 31.5}}, "structure": {"cell": {"a": 7.453, "c": 3.554}, "sites": [["Ti", "3f", 0.3906, 0, 0], ["Ti", "3g", 0.7549, 0, 0.5], ["Pd", "1a", 0, 0, 0], ["Bi", "2d", "1/3", "2/3", 0.5]], "relaxed_in": "r²SCAN", "starting_structure": "a calculated one from the Open Quantum Materials Database"}, "ground_state": {"method": "r²SCAN", "program": "our DFT code", "energy_above_hull_meV_per_atom": 82, "magnetic_order": "antiferromagnetic"}, "notes_on_the_results": {"notes": ["The remaining notes are on the crystal's structure and ground state.", "Only some starts reach its moments, and DFT often gives such a metal moments that the real one lacks, so this one's may not be real.", "In its magnetic order, a distortion strains the crystal by up to 0.6% and shifts atoms by up to 0.02 Å, which is averaged out in the structure that is given."]}, "run_times": {"this_property": ["Our DFT code, r²SCAN single point with Bader charges (18 atoms, 512 k-points, spin-polarised): 3.4 min on 16 vCPUs (AMD EPYC)."]}}